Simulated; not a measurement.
{"formula": "ErU2O2S3", "space_group": "I4/mmm", "property": "electric field gradients and quadrupole couplings", "method": {"name": "r²SCAN", "program": "our DFT code", "known_error": "In our tests on 74 crystals, none a known magnet or with a U, 83 quadrupole couplings lay typically 10% from the measured ones, but small ones can be far off, and in four salts with nearly degenerate d orbitals Fe's Mössbauer splittings were mostly 1.6 to 3 times too large."}, "notes": ["The gradients are for atoms at rest. Vzz is the tensor's principal value of largest size. A coupling is the size of eQVzz/h, for the isotope's tabulated quadrupole moment Q (Stone, IAEA, INDC(NDS)-0833, 2021). A site's number counts its element's sites in the structure's order.", "Spin–orbit coupling is left out, which can move the gradients at and beside U. In our tests it moved some heavy elements' by next to nothing, and Bi's in Bi₂Se₃ by over half.", "In our tests on five metals of lanthanides with 4f in the core, each relaxed in both codes, our DFT code's and VASP's gradients at atoms other than the lanthanide and Pt differed by up to a quarter, and small ones and their asymmetries by more.", "Any hyperfine field from the 4f moments of Er is left out.", "The remaining notes are on the crystal's structure and ground state.", "Er is calculated as trivalent, with its 4f electrons held in the core, so their moment and levels are left out. Its PAW file is pslibrary's, regenerated with an added f projector that was set by agreement with VASP.", "A partly filled 5f shell has several states in r²SCAN, and a calculation can end in one that is up to 0.1 eV per atom above the lowest, with another gap and another ranking of the magnetic orders.", "The ground state's moments on uranium are the spins alone, without the orbital moments that spin–orbit coupling brings. The real moments on uranium, and their order, may be quite different, or they may vanish.", "r²SCAN puts the filled 5f levels of uranium too high and the empty ones too low, which can close a gap, and then makes its magnetic order unreliable.", "The ground state's values with spin–orbit coupling are our DFT code's without it, plus the changes that VASP finds in r²SCAN, since our DFT code can't add it with our PAW files that hold 4f electrons in the core.", "r²SCAN can give a metal moments that are too large, or that the real one lacks, and can choose the wrong order."], "caution": "Some of these results are doubtful; see the notes after them.", "structure": {"cell": {"a": 3.843, "c": 20.909}, "sites": [["Er", "2a", 0, 0, 0], ["U", "4e", 0, 0, 0.3136], ["O", "4d", 0, 0.5, 0.25], ["S", "2b", 0, 0, 0.5], ["S", "4e", 0, 0, 0.1278]], "relaxed_in": "r²SCAN", "starting_structure": "a calculated one from the Materials Project"}, "values": {"sites": {"Er": {"Vzz_1e21_V_per_m2": null}, "U": {"Vzz_1e21_V_per_m2": null}, "O": {"Vzz_1e21_V_per_m2": 0.95, "asymmetry": 0.21, "Vzz_axis": "along c", "isotope": "17O", "quadrupole_coupling_size_MHz": 0.586, "highest_NQR_line_MHz": 0.174}, "S1": {"Vzz_1e21_V_per_m2": -1.72, "asymmetry": 0.31, "isotope": "33S", "quadrupole_coupling_size_MHz": 2.89, "highest_NQR_line_MHz": 1.47}, "S2": {"Vzz_1e21_V_per_m2": -2.87, "asymmetry": 0.01, "isotope": "33S", "quadrupole_coupling_size_MHz": 4.81, "highest_NQR_line_MHz": 2.4}}}, "ground_state": {"method": "r²SCAN", "program": "our DFT code", "energy_above_hull_meV_per_atom": 0, "magnetic_order_without_4f_moments": "ferromagnetic", "kind_of_order_is_decided_in_this_method": false}, "notes_on_the_results": {"notes": ["In 10²¹ V/m², Vzz comes out as −9.65 (asymmetry 0.09) at Er. That isn't given as a value, since the 4f electrons are frozen as a round shell, which leaves out their own gradient.", "In 10²¹ V/m², Vzz comes out as +17.8 (asymmetry 0.00) at U. That isn't given as a value, since the f shell may be partly filled, and this calculation can't be relied on for which of its orbitals are filled.", "By Löwdin's projections, O's p orbital along the axis of Vzz holds 1.60 electrons, and the two across it 1.61 each on average. These counts move charge from anions to cations, so they compare only between sites with like neighbours, and to about 0.03 electron. In our tests an imbalance of under 0.2 electron followed the gradient poorly.", "At S1 and S2, a coarser mesh of k-points may change the gradient by up to a quarter, or by 0.04 × 10²¹ V/m² where it is small.", "The gradients are those of the magnetic state, whose order, uneven filling of the orbitals or slight distortion can give a site a gradient or an asymmetry that the structure's symmetry forbids. Where it makes a site's atoms differ, the largest is given. Vzz runs from +0.78 to +0.95 at O, from +16.5 to +17.8 at U, from −1.72 to −1.61 at S1 and from −2.87 to −2.52 at S2. An NQR line leaves out the hyperfine field of that order, which would split it.", "The remaining notes are on the crystal's structure and ground state.", "The magnetic order is undecided, since an order that lay near or below parallel spins in rougher runs has no final run on this structure.", "A distortion to a lower symmetry strains the crystal by up to 0.7% and shifts atoms by up to 0.05 Å, which is averaged out in the structure that is given.", "Spin–orbit coupling takes the ground state's density of states at the Fermi level from 0.36 to 0.44 per eV per atom."]}, "run_times": {"this_property": ["Our DFT code, r²SCAN single point with electric field gradients, 2 runs (32 atoms, spin-polarised): 5.0 min (96 k-points) and 9.2 min (180 k-points) on 16 vCPUs (AMD EPYC).", "Our DFT code, r²SCAN single point (32 atoms, 400 k-points, spin-polarised): 17 min on 16 vCPUs (AMD EPYC).", "Together these used 8.2 vCPU-hours."]}}